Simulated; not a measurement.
{"formula": "Ni13Ga9", "space_group": "C2/m", "property": "orbital make-up of the electronic states", "method": {"name": "r²SCAN, with Löwdin's projections of the states", "program": "our DFT code", "known_error": "In our tests on 61 crystals, our DFT code and VASP agreed within 0.05 eV on a centre and 1 point on a share nine times in ten, but another choice of orbitals often changes a share by 10 to 60% of itself, and typically moves a centre by 0.1 eV, or by 0.3 for an early metal's d and 0.7 for a metal's p."}, "notes": ["Our DFT code projects the states on free atoms' orbitals, made orthogonal by Löwdin's method, and our own script averages over energy, so counts and shares are approximate.", "A shell's centre is the mean energy of the middle 80% of its filled states, over all its element's atoms, and its marks are the means around their 10% and 90% points. Its count includes its share of the bonds, so a formally empty shell has one too.", "Energies are from the Fermi level, and states are counted down to −12 eV, or −17 for Ga 4s and Ga 4p. A shell may have gaps between its marks, so its centre is a mean and needn't be a level. Weight in a distant band can pull a mark far out, and the centre too.", "Densities of states are of both spins, and are converged to about 5%, except beside narrow peaks and in dips. Those at the Fermi level are averaged over about 0.1 eV, so beside a steep edge they take in its tail.", "The rest of the states lies in shells that aren't named, such as most elements' outer s, or in no orbital, as between the atoms. Most metals' empty p shells aren't projected on, so their neighbours' counts and shares take in part of that weight."], "values": {"filled_shells": {"Ni 3d": {"electrons_per_atom": 8.9, "centre_eV": -1.99, "lower_mark_eV": -3.7, "upper_mark_eV": -0.8}, "Ga 4s": {"electrons_per_atom": 1.2, "centre_eV": -7.2, "lower_mark_eV": -10.1, "upper_mark_eV": -3.2}, "Ga 4p": {"electrons_per_atom": 2.4, "centre_eV": -4.15, "lower_mark_eV": -8.4, "upper_mark_eV": -1.3}}, "states_at_the_fermi_level_per_eV_per_atom": 0.45, "mean_states_per_eV_per_atom_in_ranges_from_the_fermi_level": {"−1.5 to 0 eV": 1.44, "−0.3 to 0 eV": 0.46, "0 to 0.3 eV": 0.42, "0 to 1.5 eV": 0.34}, "shares_at_the_fermi_level_percent": {"Ni 3d": 69, "Ga 4p": 23, "Ga 4s": 3, "the rest": 5}, "states_at_the_fermi_level_per_eV_per_atom_of_its_element": {"Ni 3d": 0.53, "Ga 4s": 0.038, "Ga 4p": 0.26}}, "structure": {"cell": {"a": 9.837, "b": 7.812, "c": 8.392, "beta": 125.36}, "sites": [["Ni", "2a", 0, 0, 0], ["Ni", "4f", 0.25, 0.25, 0.5], ["Ni", "4h", 0, 0.2602, 0.5], ["Ni", "4i", 0.2586, 0, 0.0135], ["Ni", "4i", 0.4465, 0, 0.6788], ["Ni", "8j", 0.1953, 0.261, 0.1615], ["Ga", "2b", 0, 0.5, 0], ["Ga", "4i", 0.1697, 0, 0.6157], ["Ga", "4i", 0.293, 0, 0.3336], ["Ga", "8j", 0.0408, 0.2123, 0.8105]], "relaxed_in": "r²SCAN", "starting_structure": "a measured one from the Crystallography Open Database"}, "ground_state": {"method": "r²SCAN", "program": "our DFT code", "energy_above_hull_meV_per_atom": 0, "magnetic_order": "none"}, "notes_on_the_results": {"notes": ["Within 1.5 eV of the Fermi level the density of states, per eV and atom and averaged over about 0.1 eV, is highest (2.49) at −1.05 eV. Within 1.5 eV of the Fermi level it is lowest (0.22) at the upper end of that range."]}, "run_times": {"this_property": ["Our DFT code, r²SCAN single point with density of states (22 atoms, 7×7×7 k-mesh, 12×12×12 k-mesh for the density of states): 3.0 min on 16 vCPUs (AMD EPYC)."]}}